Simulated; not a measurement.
{"film": "amorphous In–Ga–Zn oxide (In:Ga:Zn = 3:1:2)", "defect": "one added H", "method": "Plane-wave PAW DFT in VASP 6.6.1, with the potentials In_d, Ga_d_GW, Zn, O and H, at 450 eV, in a periodic amorphous cell of about 72 metal atoms, made self-consistent at the one k-point (¼, ¼, ¼). Each run begins with a rough one in PBEsol, which in a charged cell gives a BRMIX warning, as it starts from neutral atoms. Every run is a single point at a structure that r²SCAN relaxed in our DFT code, in a cell that a learned potential had quenched. A defect's structure is a minimum from a search about one site. It needn't be the lowest there, nor its charge the stable one. The cell has one defect for about 100 O, and a uniform background cancels any charge. Its O are matched to the perfect film's by the least movement, which also names any vacant site, and a distance from the defect is from the nearest of that site and its H. r²SCAN and LAK are meta-GGAs, and HSE06 is a screened hybrid. A shift is a core electron's binding energy, as XPS sees it, less its element's mean in the perfect cell. An initial-state shift has no hole, and is that of the depth of r²SCAN's 1s level, for the metals too. A shift with the hole comes from the cost in total energy of taking an electron from one atom's O 1s, In 3d, Ga 2p or Zn 2p shell and out of the cell, while the valence electrons relax, without spin, and the atoms and the other core electrons are held. That cost less the 1s level's depth is set against its mean over eight O, or two atoms of that metal, drawn at random from the perfect cell, and the difference is added to the initial-state shift. A defect's cell is aligned with the perfect one on the levels of the half of the atoms that lie furthest from the defect. The atoms described are any hydroxyl's O, the nearest metal to any H on metal and, where electrons are trapped, the nearby metal or pair of metals whose spheres gain most s electrons in r²SCAN. Beside an H, those must also match the metals that hold the electrons in our DFT code. If that leaves no O or no metal, the most changed one is added, which is that within 4 Å whose 1s level the defect moves most, up or down. In, Ga and Zn count as bonded to O within 2.65, 2.35 and 2.5 Å, and to H within 2.45, 2.2 and 2.25, and H to O within 1.3.", "film's_making": "The film is modelled by 7 cubic, periodic and stoichiometric cells of 168 atoms, with no surface and no hydrogen of their own. A learned potential cooled each from a melt, at 10 K/ps from 1,900 to 700 K, at no pressure. 1 more of this film's cells was dropped for beginning to crystallise. r²SCAN relaxed the cells to zero pressure, though a cube keeps a shear stress of about 1 GPa, and aged them: it put a vacancy (neutral, and +2) or a proton at each O, or a hydride beside each metal atom, relaxed, undid that and relaxed again, and kept any form that was over 0.04 eV lower with no O–O or metal–metal bond. A wider search can still find lower ones. A sputtered or ALD film isn't made so, and its structure may differ.", "known_errors": "An initial-state shift can have the wrong sign beside a defect: in our first 450 or so defects, r²SCAN's hole added 0.4 to 1.0 eV at a hydroxyl, and took 0.3 to 1.0 eV from a metal with trapped electrons, 0.2 ± 0.1 from a hydride's metal and 0.1 ± 0.2 from an O beside a vacancy. Beside a charged defect that was alone, with no free carriers, the shifts would be roughly 0.2 eV higher for each positive charge and lower for each negative one, which can be 100% of them, and that isn't added. The few drawn atoms leave the zero of the shifts with a hole unsure by about 0.04 eV, or 8% of a shift of 0.5 eV. In five defects' cells, a cutoff of 600 eV or four k-points moved r²SCAN's shifts by at most 0.01 eV, or 2% of their mean size. Between gases, such shifts were within about 5% of those of PySCF with all electrons, though each metal had only two or three gases. No larger cell was tried, and no second code has repeated a film.", "lab_check": "Against hydroxyls' measured O 1s shifts in eight crystalline hydroxides and oxyhydroxides, r²SCAN's were 14% (0.16 eV) off on average, mostly too small, which passes our bar of 25%. LAK's and HSE06's were 12% off. In amorphous InGaZnO₄, ZnGa₂O₄ and ZnAl₂O₄, seven separations of O 1s from a metal's line, less the same in that metal's own oxide, were 92% (0.23 eV) off in r²SCAN, which misses that bar, though the sources themselves scatter by 0.1 to 0.3 eV. The shifts of metal–metal bonds in GaSe and InSe had the right sign and were 33% too small, but are too few for a test. No shift at a vacancy or a hydride was checked.", "series": "XPS shifts: added H atoms in amorphous In–Ga–Zn oxide (In:Ga:Zn = 3:1:2)", "cell": {"name": "cell 2, site 145", "atoms_with_no_defect": "In36 Ga12 Zn24 O96", "side_Å": 12.87, "film's_density_g/cm³": 6.19}, "charge": "−1", "hydrogen_is": "H on metal", "atoms_within_4_Å_of_the_defect_or_described_below,_by_their_numbers_in_this_cell,_xyz_in_Å": "H 168: 0.00 0.00 0.00; Zn 60: -0.79 1.01 -1.04; Zn 51: 0.16 -0.04 1.72; O 99: 1.34 1.67 1.59; O 96: -1.79 -0.55 1.94; O 145: 1.88 1.02 -1.70; O 159: 1.04 -2.27 -1.18; O 147: -0.83 0.01 -2.81; In 9: 1.20 -0.70 -2.63; O 152: -2.68 1.29 -0.69; O 73: -0.07 2.91 -0.99; O 136: 1.02 -1.65 2.48; O 108: -2.63 -1.60 -0.77; In 2: 3.06 1.06 0.15; Ga 45: 0.96 3.16 0.52; In 8: 1.99 -2.70 0.82; O 127: 3.29 -0.93 0.89; O 138: -1.45 2.74 1.75; In 3: -3.56 -0.27 0.47; Zn 52: -2.29 -1.25 -2.60; Ga 44: -2.26 -2.34 1.93; O 91: -0.54 1.03 3.64; Ga 38: -2.21 1.33 2.87; Ga 46: 1.51 2.84 -2.26", "about_this_form": ["This form is a minimum in r²SCAN, but not in HSE06. Relaxing it in HSE06 in our DFT code led to another structure, with a move of 0.6 Å. All values here, HSE06's included, are at r²SCAN's structure.", "This form came from a search for H on metal, which usually isn't the lowest at this charge: in r²SCAN a hydroxyl beside a metal–metal bond is often lower.", "The film doesn't go back once this defect is undone, so its changes include a lasting rearrangement."], "atoms": [{"line": "O 1s of atom 91", "is": "the most changed O within 4 Å", "neighbours_(and_how_many_O_each_metal_has)": "Ga at 1.87 Å (5 O), Zn at 1.97 Å (4 O), In at 2.07 Å (6 O), Zn at 2.32 Å (4 O)", "from_the_defect_Å": 3.83, "in_the_perfect_film": "Ga at 1.84 Å (4 O), Zn at 1.95 Å (4 O), Zn at 2.06 Å (4 O), In at 2.13 Å (6 O)", "moved_from_there_Å": 0.13, "initial-state_shift_in_r²SCAN_eV": 0.02, "of_which_the_change_from_the_perfect_film_eV": -0.55, "shift_with_the_hole_eV": {"r²SCAN": 0.09, "LAK": 0.06, "HSE06": 0.11}}, {"line": "Zn 2p of atom 60", "is": "the nearest metal to an H on metal", "neighbours": "O at 1.94, 2.03 and 2.03 Å; H at 1.65 Å; nearest metal In at 3.06 Å", "from_the_defect_Å": 1.65, "in_the_perfect_film": "O at 1.94, 1.95, 2.01 and 2.01 Å; nearest metal Zn at 2.74 Å", "moved_from_there_Å": 2.15, "initial-state_shift_in_r²SCAN_eV": 0.21, "of_which_the_change_from_the_perfect_film_eV": -0.1, "shift_with_the_hole_eV": {"r²SCAN": 0.03, "LAK": 0.04, "HSE06": 0.02}}], "other_atoms_within_4_Å": {"columns": "the atom (and its neighbours), its distance from the defect in Å, its initial-state shift in r²SCAN, and the change in that from the perfect film, in eV", "rows": ["Zn 51 (4 O and 1 H, was 4 O) 1.72 0.20 0.10", "O 99 (In2GaZn) 2.67 0.19 -0.31", "O 96 (InGa2Zn, was InGaZn) 2.70 -0.13 0.06", "O 145 (In2Ga) 2.73 -0.35 -0.05", "O 159 (In2Ga) 2.76 -0.03 -0.11", "O 147 (InZn3, was In2Zn2) 2.93 0.00 0.01", "In 9 (5 O) 2.97 0.14 0.00", "O 152 (In3Zn) 3.05 -0.14 -0.10", "O 73 (Ga2Zn2) 3.07 0.28 -0.14", "O 136 (In2Zn2) 3.15 0.02 -0.04", "O 108 (In2Zn) 3.18 -1.07 -0.36", "In 2 (6 O) 3.24 0.18 0.08", "Ga 45 (4 O, was 5 O) 3.35 0.10 -0.21", "In 8 (6 O, was 5 O) 3.45 0.35 -0.11", "O 127 (In3) 3.53 -0.45 0.02", "O 138 (In3Ga, was In2Ga2) 3.56 -0.17 -0.28", "In 3 (6 O) 3.60 -0.70 -0.21", "Zn 52 (4 O) 3.68 -0.40 -0.06", "Ga 44 (4 O) 3.79 0.16 0.04", "Ga 38 (5 O, was 4 O) 3.86 0.23 -0.15", "Ga 46 (6 O, was 5 O) 3.93 -0.06 0.09"]}, "initial-state_shifts_in_r²SCAN_of_the_cell's_96_O": {"mean_change_from_the_perfect_film_of_the_12_within_4_Å_eV": -0.15, "greatest_eV": {"here": 0.8, "at_the_same_sites_in_the_perfect_film": 1.02}, "number_over_+0.8_eV": {"here": 1, "at_the_same_sites_in_the_perfect_film": 1}}, "rough_addition_to_the_shifts_beside_the_defect_if_it_were_alone,_with_no_background_or_free_carriers,_as_a_point_charge_in_the_film's_calculated_static_permittivity_eV": -0.19, "mean_seconds_for_one_hole_on_16_vCPUs,_with_the_last_two_starting_from_r²SCAN's_orbitals": {"the start in PBEsol": 262, "r²SCAN": 508, "LAK": 618, "HSE06": 2916}, "run_times": ["r²SCAN ground state, with core levels and field gradients, in VASP, 2 runs (168 to 169 atoms): 432 to 549 s each on 16 vCPUs (AMD EPYC).", "single points with a core hole in r²SCAN, then LAK, then HSE06, in VASP, 2 runs (169 atoms): 4,172 to 4,439 s each on 16 vCPUs (AMD EPYC).", "LAK ground state, with core levels and field gradients, in VASP (169 atoms): 1,031 s on 16 vCPUs (AMD EPYC).", "HSE06 ground state, with core levels and field gradients, in VASP (169 atoms): 2,722 s on 16 vCPUs (Intel Xeon)."]}